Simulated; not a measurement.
{"formula": "C21H21OP", "space_group": "R3", "property": "effective masses", "method": {"name": "r²SCAN+rVV10 without spin–orbit coupling or phonons, as the bare bands' conductivity masses, averaged over each edge's carriers at 300 K", "program": "The DFT code and BoltzTraP2 26.3.1"}, "notes": ["A carrier's mass is the harmonic mean over directions.", "The distance to the next band is the least at one k-point, among the states within 0.1 eV of the edge.", "Coordinates of k are in the reciprocal axes of the conventional cell.", "The remaining notes are on the crystal's structure and ground state.", "In a crystal of molecules, the gap in r²SCAN+rVV10 was typically 35 to 45% narrower than by G₀W₀ in our tests."], "caution": "Some of these results are doubtful; see the notes after them.", "structure": {"cell": {"a": 16.261, "c": 5.424}, "sites": [["C", "9b", 0.0026, 0.483, 0], ["C", "9b", 0.0123, 0.5585, 0.6112], ["C", "9b", 0.0628, 0.1897, 0.0822], ["C", "9b", 0.0695, 0.2404, 0.296], ["C", "9b", 0.0963, 0.8649, 0.9068], ["C", "9b", 0.11, 0.0187, 0.0402], ["C", "9b", 0.1516, 0.7807, 0.1589], ["H", "9b", 0.0134, 0.2095, 0.4324], ["H", "9b", 0.064, 0.8711, 0.7381], ["H", "9b", 0.0833, 0.7313, 0.8069], ["H", "9b", 0.104, 0.0293, 0.843], ["H", "9b", 0.1504, 0.3694, 0.4994], ["H", "9b", 0.1669, 0.0846, 0.1185], ["H", "9b", 0.1618, 0.7203, 0.1872], ["P", "3a", 0, 0, 0.1806], ["O", "3a", 0, 0, 0.4563]], "relaxed_in": "r²SCAN+rVV10", "starting_structure": "a measured one from the Crystallography Open Database"}, "values": {"electron_mass_mₑ": 2.0, "electron_masses_by_direction_mₑ": {"in the ab plane": 3.2, "along c": 1.1}, "electron_density_of_states_mass_mₑ": 2.0, "effective_density_of_conduction_states_at_300_K_per_cm3": 6.9e+19, "conduction_bottom_at": "Γ", "distance_to_the_next_conduction_band_eV": 0.14, "hole_mass_mₑ": 6.8, "hole_masses_by_direction_mₑ": {"in the ab plane": 5.3, "along c": 16}, "hole_density_of_states_mass_mₑ": 11, "effective_density_of_valence_states_at_300_K_per_cm3": 9.4e+20, "valence_top_at": "zone-boundary point k = (0.5, 0, 0.5)", "distance_to_the_next_valence_band_eV": 0.0}, "ground_state": {"method": "r²SCAN+rVV10", "program": "dft", "energy_above_hull_meV_per_atom": 124, "magnetic_order": "none"}, "notes_on_the_results": {"notes": ["The remaining notes are on the crystal's structure and ground state.", "Its volume ends 6% smaller than in the measured structure from which it began. The calculation leaves out thermal and zero-point expansion."], "on_the_method": {"known_error": "We have no test on crystals of molecules or on bands as narrow as its holes', whose masses depend strongly on the functional, and whose real carriers often hop as small polarons."}}, "run_times": {"this_property": ["r²SCAN+rVV10 single point with band energies, 5 runs (44 atoms, 28 k-points): from 10 s (bands at 26 k-points) to 56 s (bands at 320 k-points) on 16 vCPUs (AMD EPYC), summing to 2.6 min.", "BoltzTraP2, band interpolation and Boltzmann transport (44 atoms, 8 bands, 361 irreducible k-points): 6 s on 4 vCPUs (AMD EPYC).", "Together these used 41 vCPU-minutes."]}}